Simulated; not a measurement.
{"step": "Ir(MeCp)(chd)* → Ir(cyclo[CH2CHCHCHCHCH])(MeCp)* + H*", "covered_by": "NH*, 14 in the cell, or 7.7 a nm²", "abbreviations": {"MeCp": "methylcyclopentadienyl, C6H7", "chd": "1,3-cyclohexadiene, C6H8"}, "face": "Ir(211)", "about": "Part of a network of reactions for the thermal atomic layer deposition of Ir on itself. The slab was cut from the crystal at rev-vdW-DF2's lattice (a = 3.859 Å), and is 8.5 Å thick, with its lowest 50% of atoms held. It has (111) terraces three atoms wide, between (100) steps. In rev-vdW-DF2's tests of this slab with Cl, CO and an adatom, a finer k-mesh than the energies' moved an energy of adsorption by up to 0.008 eV (0.4%), a wider cell (where the site was the same) by 0.009 eV (0.5%), and more held layers by 0.02 eV (1.2%), where the percentages are of those energies' mean size.", "method": "Plane-wave PAW DFT in our DFT code. rev-vdW-DF2 made the structures and vibrations, from starts that learned potentials proposed, and r²SCAN+rVV10, optB88-vdW and RPBE are single points on those structures. optB88-vdW is close kin to rev-vdW-DF2, so their agreement shows little. RPBE has no dispersion, so it binds large fragments too weakly, to the slab and to each other. A star marks what is adsorbed. Energies are electronic, with no zero-point energy unless they say so. PET-MAD ran with D3 dispersion. The slab is Ir120, with its lowest 60 atoms held, in a cell of 1.82 nm² by 30 Å, with a dipole correction. Its k-mesh is 2×2 shifted for structures and 2×2 shifted for energies, which are extrapolated from a Gaussian smearing of 0.2 eV. Each energy had a search for lower electronic states. rev-vdW-DF2's also tested for a magnet, and the other methods have spin only where it found one. In a bond or a structure the slab's atoms are marked (s) and the layer's (l), and z is from the slab's highest atom under the layer alone. Atoms count as bonded within 1.22 times the sum of their covalent radii plus 0.1 Å, and hollows of different stacking aren't told apart. Wavenumbers are with the slab held still, so by the reduced mass the stretch of a bond to one of its atoms is too low, by up to about half where that atom is much the lighter. The layer is held still too, so the stretch of a heavy atom's bond to one of its light atoms can be several times too low. The layer's copies are spectators, and whatever the equation names is added to them. Every structure has that same count, which stay whole on the slab but are arranged anew, and its energy is taken against the layer alone, as its own search arranged it, which needn't be the lowest way. What is added can squeeze the spectators into the rest of a small cell, which can cost more than on a wide face at this coverage. Only a metal atom that is added, bare or in a complex, may bond to spectators, and not if one of its ligands is their like. Any other bond to one counts as another species, and so as another step. Whether such a layer would form, or last at a process's temperature, isn't tested here. Each reactant and product is at its lowest found, in a cell of its own with the whole layer. But Ir(MeCp)(chd)* was sought by landing the free molecule, so a lower form may lie behind a barrier. A path may pass through such a form, and the values still count from the given one.", "the_layer_alone_in_rev-vdW-DF2": {"copies_by_their_bonds": {"N to 2 Ir": 7, "N to 3 Ir": 7}}, "search": "The learned potential PET-MAD began 18 scans and 40 guesses with the bonds half made, tried tops in 112 further arrangements of the spectators, and refined the lowest. Another search began from a low pose of Ir(MeCp)(chd)* that DFT had relaxed, and DFT also tried pulling that apart. DFT tried only the lowest few paths, and a lower one may exist. Moves between sites, of the spectators too, are taken to be faster than the step.", "known_errors": ["Against 15 barriers of small molecules on Ru, Rh, Ir and NiAl, derived from measurements (three are those of functionals that match molecular beams, one of them RPBE), the mean absolute error was 0.41 eV (46% of the mean size) in rev-vdW-DF2, 0.50 (55%) in r²SCAN+rVV10, 0.35 (39%) in optB88-vdW and 0.16 (18%) in RPBE. On average rev-vdW-DF2 put the 7 from the gas 0.56 eV (77%) too low, the 5 splittings on the surface 0.29 eV (31%) too low and the 3 recombinations 0.28 eV (22%) too high. In rev-vdW-DF2, 29 differences between them of over 0.2 eV (0.87 on average) were 58% off, and 86% had the right sign. So rev-vdW-DF2 missed our pass mark (0.2 eV and 25%, with differences under 50% off and 85% right in sign). RPBE met it. Trends between faces are barely tested. No measured case had a halogen, a precursor or a large ligand, or was on Mo or a silicide.", "In all 26 whole reactions that were checked against tabulated enthalpies (of metal halides, carbonyls and RuO₄), all four methods put the way from the gaseous precursor to the film too far uphill, by a mean 1.6 to 1.9 eV a molecule (47% to 57% of the mean size). Their spread doesn't show this error, and how it's shared among the steps is unknown.", "That check is of clean faces. Among spectators only two values were checked, water's binding among O on Ru and CO's barrier to burning among O on Rh (with 0.44 of a layer, against the measured 0.5), and the mean absolute error was 0.18 eV (20% of the mean size) in rev-vdW-DF2, 0.33 (37%) in r²SCAN+rVV10, 0.18 (21%) in optB88-vdW and 0.27 (30%) in RPBE. These are too few for a pass.", "A lower arrangement may exist. A fragment that is no step's reactant has seldom had such a start.", "Of 161 random states and tops on covered faces, a search twice as long from another seed found one lower by over 0.1 eV for 29 (18%), by 1.12 eV at most, and only a higher one for 25. It found one for 1 of the 2 that had none.", "In 14 random cases with no spin in the narrower cells, VASP's r²SCAN+rVV10 gave the saddles' heights over their two ends within 0.008 eV of this program's on average (1.0% of their mean size), and 0.04 eV at worst."], "outcome": "The top is a saddle that was converged on DFT's forces, with a negative curvature along its mode. DFT relaxations from its two sides gave the structures before and after it. Those could stop at 0.05 eV/Å, so either may be a shelf and no true minimum. It's the highest point of a path of several stages, not all of which DFT followed.", "top_above_the_reactants_eV": {"covered": {"rev-vdW-DF2": 1.64, "r²SCAN+rVV10": 1.8, "optB88-vdW": 1.55, "RPBE": 1.57, "range": "0.25 eV, 15% of their mean size (0.25 eV without RPBE)"}}, "top_above_the_free_molecule_eV": {"covered": {"rev-vdW-DF2": -0.16, "r²SCAN+rVV10": -0.55, "optB88-vdW": -0.26, "RPBE": 2.89, "range": "3.44 eV, 356% of their mean size (0.39 eV without RPBE)", "signs": "differ, but only by RPBE's"}}, "entrance": {"about": "A rough estimate of what it costs to get through the layer. PET-MAD pressed the molecule through the layer onto the slab and lifted it off in several ways, and DFT relaxed only the highest point of the lowest one or two, with the height of its centre held and springs that keep its bonds from stretching far, which can raise it. A point whose layer then moved by over 0.8 Å is passed over, so the easiest way in may be lower. It lay 2.6 Å from the slab. That is no saddle, it includes any rearranging of the layer, and the factor has no entropy. In rev-vdW-DF2 it takes 3.4 eV/Å to hold it there, so it's on a steep slope, and the top lies elsewhere. The layer moved by up to 0.3 Å in that relaxation, so a point further in may lie higher.", "above_the_free_molecule_eV": {"r²SCAN+rVV10": 0.36, "RPBE": 3.07, "signs": "agree"}, "°C": [200, 300, 400], "log10_Boltzmann_factor": {"rev-vdW-DF2": [-9.1, -7.5, -6.4], "r²SCAN+rVV10": [-3.9, -3.2, -2.7], "optB88-vdW": [-9.2, -7.6, -6.5], "RPBE": [-32.7, -27.0, -23.0], "range": [28.8, 23.8, 20.3], "range_without_RPBE": [5.3, 4.4, 3.8]}}, "rates": {"about": "By transition-state theory, at kT/h over the highest in free energy of the top and the two sides, with no tunnelling, diffusion or count of equivalent paths. Where two fragments meet, a constant is per site, and is to be multiplied by both coverages. The adsorbate's atoms vibrate harmonically on a rigid slab, with imaginary modes and those under 50 cm⁻¹ raised to that, which understates the entropy of what is loosely bound. They leave out the layer's own vibrations and the entropy of its arrangements. The products apart have no energy here, so no rise to them is counted.", "°C": [200, 300, 400], "forward": {"rev-vdW-DF2_zero_point_change_to_the_top_eV": -0.2, "rev-vdW-DF2_prefactor_over_the_top_at_300_°C_per_s": "2.6e+13", "log10_rate_constant_per_s": {"rev-vdW-DF2": [-2.0, 0.8, 2.7], "r²SCAN+rVV10": [-3.6, -0.6, 1.6], "optB88-vdW": [-1.1, 1.5, 3.4], "RPBE": [-1.3, 1.4, 3.2], "range": [2.5, 2.1, 1.8], "range_without_RPBE": [2.5, 2.1, 1.8]}}, "from_the_gas": {"about": "Of an ideal gas that is trapped at every collision, and then either leaves or takes this step, on 15 sites a nm². It assumes a free way to where the path begins, which may be a ready hole in the layer, so the real chance may be orders of magnitude lower, as by the entrance's factor.", "collisions_per_site_and_s_at_10_Pa": [4300.0, 3900.0, 3600.0], "log10_chance_per_collision_if_the_way_in_is_free": {"rev-vdW-DF2": [-3.3, -3.7, -4.0], "r²SCAN+rVV10": [-0.1, -0.5, -1.1], "optB88-vdW": [-2.1, -2.8, -3.2], "RPBE": [-35.7, -30.5, -26.8], "range": [35.6, 30.0, 25.7], "range_without_RPBE": [3.2, 3.2, 2.9]}}}, "in_rev-vdW-DF2": {"apart": {"Ir(MeCp)(chd)*": "Ir to 3 Ir; C to 1 Ir (×4)"}, "along_the_path": {"before": {"eV_against_the_top_on_the_structures_mesh": -0.72, "parting_C24–H25_Å": 1.11, "bonded": "Ir to 3 Ir; C to 1 Ir (×4)"}, "top": {"eV_against_the_top_on_the_structures_mesh": 0.0, "parting_C24–H25_Å": 1.68, "bonded": "Ir to 3 Ir; C to 1 Ir (×4)"}, "after": {"eV_against_the_top_on_the_structures_mesh": -0.35, "parting_C24–H25_Å": 2.78, "bonded": "Ir to 3 Ir; C to 1 Ir (×4)"}}, "at_the_top": {"bonds_to_the_slab_Å": {"Ir1–Ir(s)": [2.58, 2.72, 2.77], "C6–Ir(s)": [2.18], "C9–Ir(s)": [2.28], "C11–Ir(s)": [2.12], "C13–Ir(s)": [2.23]}, "own_bonds_Å": {"C2–C6": 1.51, "Ir1–C7": 2.11, "C6–C7": 1.52, "C7–C9": 1.52, "C9–C11": 1.44, "C6–C13": 1.5, "C11–C13": 1.44, "Ir1–C17": 2.38, "C15–C17": 1.42, "Ir1–C19": 2.13, "C17–C19": 1.44, "C19–C21": 1.51, "C21–C24": 1.51, "Ir1–H25": 1.68, "C15–C27": 1.4, "C24–C27": 1.4}, "bader_charge_e": -0.16, "bader_charges_e": {"Ir1": 0.23, "C2": 0.02, "C6": -0.06, "C7": -0.07, "C9": -0.08, "C11": -0.1, "C13": -0.09, "C15": -0.06, "C17": -0.09, "C19": -0.07, "C21": 0.07, "C24": -0.05, "C27": -0.03}, "work_function_eV": {"the_layer_alone": 3.64, "with_it": 3.68}, "wavenumbers_cm-1": "546i 50 65 77 84 112 125 129 152 173 215 238 246 271 284 294 338 356 394 453 518 549 580 582 607 635 664 710 736 776 792 825 830 837 852 860 880 895 907 909 927 958 961 996 999 1015 1016 1032 1068 1081 1109 1119 1126 1161 1166 1179 1252 1260 1302 1316 1330 1336 1341 1367 1417 1420 1437 1440 1462 1532 2832 2841 2872 2953 2973 2991 2995 3049 3062 3066 3077 3080 3082 3106", "to_the_nearest_spectators_Å": ["C15–H(l) 2.17", "H3–H(l) 2.24", "H26–N(l) 2.59"]}}, "notes": ["Ir(MeCp)(chd)* is bound differently on the clean face (Ir to 5 Ir; C to 1 Ir (×7)), so the two faces' values are of unlike states.", "On the clean face, the reactants are still whole on both sides of the saddle, so it only changes how they're bound.", "The two faces' tops are bound in unlike ways, so their difference includes a change of path.", "In RPBE the reactant lies above the free molecule at this structure, so barriers and rates from that state mean little there."], "doubts": ["Some of these results are doubtful; see the notes after them."], "notes_on_the_results": {"doubts": ["Ir(MeCp)(chd)* has a ring that lies on the surface, and holds its Ir by only one carbon, so it's well on the way to splitting.", "Ir(MeCp)(chd)* on the clean face has a ring that lies on the slab, and holds its Ir by only one carbon, so it's well on the way to splitting.", "In rev-vdW-DF2 1 of 4 starts of Ir(MeCp)(chd)* on the clean face didn't stay as they were. The lowest of those became Ir(chd)* + (MeCp)*, 0.50 eV above the given state, which may be short-lived.", "Past the top the piece that leaves is bonded to the complex's own metal atom, and not yet to the slab. DFT didn't follow the rest of the way, so the barrier may be too low."]}, "run_times": ["a search for a fragment's layers with the learned potential PET-MAD (200 atoms): 4,865 s on 16 vCPUs (AMD EPYC).", "anneals by molecular dynamics, and relaxations with a learned potential, and not DFT (148 atoms): 34 s on one shared H100.", "relaxations with a learned potential, and not DFT (148 atoms): 1 s on one shared H100.", "rev-vdW-DF2 relaxation of a slab in our DFT code, 4 runs (148 atoms): 391 to 1,111 s each on 16 vCPUs (AMD EPYC, Intel Xeon).", "rev-vdW-DF2 single point on a slab in our DFT code, with a search for lower electronic states, 4 runs (148 to 176 atoms): 142 to 1,485 s each on 16 vCPUs (Intel Xeon).", "a search for a fragment's poses with the learned potential PET-MAD (148 atoms): 3,500 s on 16 vCPUs (Intel Xeon).", "a search for a step's saddles with the learned potential PET-MAD, 3 runs (148 to 176 atoms): 3,044 to 8,633 s each on 16 vCPUs (AMD EPYC, Intel Xeon).", "a search for a fragment's poses among spectators with the learned potential PET-MAD (176 atoms): 2,451 s on 16 vCPUs (AMD EPYC).", "rev-vdW-DF2 search for a saddle and its ends in our DFT code, with the learned potential PET-MAD choosing the steps, 3 runs (176 atoms): 2,423 to 7,824 s each on 16 vCPUs (AMD EPYC, Intel Xeon).", "r²SCAN+rVV10 single point on a slab in our DFT code, with a search for lower electronic states, 2 runs (148 to 176 atoms): 290 to 617 s each on 16 vCPUs (AMD EPYC, Intel Xeon).", "optB88-vdW single point on a slab in our DFT code, with a search for lower electronic states, 2 runs (148 to 176 atoms): 159 to 160 s each on 16 vCPUs (Intel Xeon).", "RPBE single point on a slab in our DFT code, with a search for lower electronic states, 2 runs (148 to 176 atoms): 105 to 175 s each on 16 vCPUs (Intel Xeon).", "rev-vdW-DF2 force constants of an adsorbate by finite differences in our DFT code, 5 runs (176 atoms): 1,473 to 6,522 s each on 16 vCPUs (AMD EPYC, Intel Xeon)."]}